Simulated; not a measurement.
{"formula": "AgMgAsO4", "space_group": "I-4", "property": "point defect", "of": {"defect": "N on O's site"}, "method": {"name": "HSE06 supercell at one k-point, with the atoms held where r²SCAN left them after a search in PBEsol, and corrected for its size", "program": "VASP 6.6.1, with our DFT code for the band gap and the permittivities, and pydefect 0.10.1 for the correction", "known_error": "Only two deep acceptors' levels were checked, which were 0.06 and 0.13 eV deeper than measured; it binds localised holes less deeply than our study in r²SCAN, by up to 2 eV in the widest gaps."}, "notes": ["Charges from +1 to −1 were calculated, in a supercell of 56 atoms whose images lie 10.5 Å apart. There, at one mean-value k-point, away from Γ, VASP relaxed ten defect structures with PBEsol, and then, with r²SCAN, the best at each charge that the defect held. A relaxation stops, often at its first step in the second functional, once it is predicted to gain under 4 meV more in the first or 8 meV in the second, and that gain is counted. One that runs out of steps may have up to 50 meV left. The size correction (after Kumagai and Oba) uses a static permittivity of 5.5 to 7.8 by axis.", "Only the nearest neighbours are listed, so longer bonds may be left out.", "The remaining notes are on the crystal's structure and ground state.", "r²SCAN puts Cu's and Ag's filled d levels too high, so such a compound's gap is typically 0.8 to 1.5 eV too narrow, and can close."], "caution": "Some of these results are doubtful; see the notes after them.", "values": {"host_band_gap_eV": 3.52, "stable_charges": [0, -1], "further_charges_may_be_stable": true, "transition_levels": [{"charges": "0/-1", "above_valence_band_eV": 2.13, "below_conduction_band_eV": 1.38}]}, "structure": {"cell": {"a": 5.25, "c": 7.857}, "sites": [["Ag", "2a", 0, 0, 0], ["Mg", "2b", 0, 0, 0.5], ["As", "2c", 0, 0.5, 0.25], ["O", "8g", 0.1494, 0.2806, 0.3713]], "relaxed_in": "r²SCAN", "starting_structure": "a calculated one from the Alexandria database"}, "ground_state": {"method": "r²SCAN", "program": "our DFT code", "energy_above_hull_meV_per_atom": 55, "magnetic_order": "none"}, "notes_on_the_results": {"notes": ["VASP then ran HSE06 on three of the defect's structures and on the perfect cell, with the atoms held. Those are the states that were stable in r²SCAN or might become so, and the hybrid hasn't tested any other charge. The valence-band top is the perfect cell's highest level, moved by r²SCAN's step from its k-point to the true top, and the gap of 3.5 eV is HSE06's by our DFT code.", "As the Fermi level rises through the gap, the defect's charge goes from 0 to −1. (0/−1) lies 2.13 eV above the valence-band top and 1.38 eV below the conduction-band bottom. No positive state was found to be stable in the gap (but no starting structure put a second hole into the first one's distortion).", "Counting from the valence-band top, the study from r²SCAN's energies, in the same gap, has (0/−1) at 2.33 eV. That study's energy at a charge of 0 isn't plain r²SCAN's, whose self-interaction tends to spread a carrier. The trapped hole's energy is taken from its orbital, as calculated in the same structure without that carrier.", "At a charge of −1, it has 1 As at 1.71 Å, 1 Mg at 1.98 Å and 1 Ag at 2.15 Å, where O had 1 As at 1.69 Å and 1 Mg at 1.95 Å, and lies 0.3 Å off the site. At a charge of 0, with one unpaired electron and 66% of the atoms' spin on one N, it has 1 As at 1.76 Å, 1 Mg at 2.04 Å and 1 Ag at 2.10 Å, where O had 1 As at 1.69 Å and 1 Mg at 1.95 Å.", "At a charge of 0, HSE06 leaves a force of 0.9 eV/Å, net of any in the perfect cell, on an atom, so that state might gain up to some tenths of an eV by relaxing. With self-interaction taken out, the study in r²SCAN traps a hole 2.33 eV from the valence-band top, at a charge of 0. Methods can differ by half an eV or more on such a carrier, even on one structure.", "At a charge of +1 at least one starting structure didn't settle, or rearranged the whole cell, and is left out. At a charge of +1, r²SCAN's own state would be stable. It is left out, since this method can't put a further hole's energy on the same footing as the trapped first one's, so the defect may well turn positive.", "HSE06 often makes so wide a gap too narrow, by a few tenths of an eV or, in the widest, by over 2 eV, so levels may lie further from one edge or both than is given, and one just inside the true gap may be missed."]}, "run_times": {"this_property": ["Our DFT code, r²SCAN single point (7 atoms, 72 k-points): 6 s on 4 vCPUs (AMD EPYC).", "Our DFT code, HSE06 single point with band energies (7 atoms, 5×5×5 k-mesh, bands at 1 k-point): 24 s on 16 vCPUs (AMD EPYC).", "Our DFT code, r²SCAN single point with band energies (7 atoms, 6×6×6 k-mesh, bands at 4 k-points): 8 s on 4 vCPUs (AMD EPYC).", "Our DFT code, r²SCAN DFPT Γ-point phonons, permittivity and Born charges with their ground state (7 atoms, 5×5×5 k-mesh, further k-points of its own for the field's response): 15 s on 16 vCPUs (AMD EPYC).", "pydefect, finite-size charge corrections, 16 runs: 2 to 3 s each on 4 vCPUs, summing to 33 s.", "Its runs, timed or not, include those on the perfect crystal, and the semilocal search for the defect's structures."]}}